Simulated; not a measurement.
{"fragment": "MoF6", "formula": "MoF6", "covered_by": "F*, 9 in the cell, or 7.3 a nm²", "face": "tetragonal MoSi₂(112)", "about": "Part of a network of reactions for the thermal atomic layer deposition of MoSi2 on itself. The slab was cut from the crystal at rev-vdW-DF2's lattice (a = 3.215, c = 7.867 Å), and is 8.3 Å thick, with its lowest 57% of atoms held and Si outermost. In rev-vdW-DF2 it had the lowest surface energy of 19 endings of 9 low-index faces that aren't polar, each in its smallest cell, at chemical potentials midway between those of the film's equilibria with its two neighbouring solids. In rev-vdW-DF2's tests of this slab with Cl, CO and an adatom, a finer k-mesh than the energies' moved an energy of adsorption by up to 0.02 eV (1.8%), a wider cell (where the site was the same) by 0.03 eV (2.3%), and more held layers by 0.09 eV (7.4%), where the percentages are of those energies' mean size. Its outer atoms shift off their symmetric places, in patterns that lie within 0.02 eV a cell of one another. The film is taken to be this form of the crystal, though it may grow in another, or be amorphous.", "method": "Plane-wave PAW DFT in our DFT code. rev-vdW-DF2 made the structures and vibrations, from starts that learned potentials proposed, and r²SCAN+rVV10, optB88-vdW and RPBE are single points on those structures. optB88-vdW is close kin to rev-vdW-DF2, so their agreement shows little. RPBE has no dispersion, so it binds large fragments too weakly, to the slab and to each other. A star marks what is adsorbed. Energies are electronic, with no zero-point energy unless they say so. PET-MAD ran with D3 dispersion. The slab is Mo24Si60, with its lowest 48 atoms held, in a cell of 1.24 nm² by 27.5 Å, with a dipole correction. Its k-mesh is 2×2 shifted for structures and 3×3 for energies, which are extrapolated from a Gaussian smearing of 0.2 eV. Each energy had a search for lower electronic states. rev-vdW-DF2's also tested for a magnet, and the other methods have spin only where it found one. In a bond or a structure the slab's atoms are marked (s) and the layer's (l), and z is from the slab's highest atom under the layer alone. Atoms count as bonded within 1.22 times the sum of their covalent radii plus 0.1 Å, and hollows of different stacking aren't told apart. Wavenumbers are with the slab held still, so by the reduced mass the stretch of a bond to one of its atoms is too low, by up to about half where that atom is much the lighter. The layer is held still too, so the stretch of a heavy atom's bond to one of its light atoms can be several times too low. The layer's copies are spectators, and whatever the equation names is added to them. Every structure has that same count, which stay whole on the slab but are arranged anew, and its energy is taken against the layer alone, as its own search arranged it, which needn't be the lowest way. What is added can squeeze the spectators into the rest of a small cell, which can cost more than on a wide face at this coverage. Only a metal atom that is added, bare or in a complex, may bond to spectators, and not if one of its ligands is their like. Any other bond to one counts as another species, and so as another step. Whether such a layer would form, or last at a process's temperature, isn't tested here.", "the_layer_alone_in_rev-vdW-DF2": {"copies_by_their_bonds": {"F to 1 Si": 7, "F to 1 Mo and 1 Si": 2}, "it_rebuilds_the_face": "It moves atoms of the slab by up to about 1.3 Å."}, "known_errors": ["Against 9 binding energies of H, O and small molecules on Ru, Rh and Ir, derived from measurements, the mean absolute error was 0.33 eV (29% of the mean size) in rev-vdW-DF2, 0.49 (43%) in r²SCAN+rVV10, 0.33 (29%) in optB88-vdW and 0.29 (25%) in RPBE. In rev-vdW-DF2, all of them were too strong. RPBE's error is mostly that of NH₃ and two alkanes, which it binds too weakly or not at all. In rev-vdW-DF2, 7 differences between them of over 0.2 eV (0.61 on average) were 25% off, and 100% had the right sign. So rev-vdW-DF2 missed our pass mark (0.2 eV and 25%, with differences under 50% off and 85% right in sign). Trends between faces are barely tested. No measured case had a halogen, a precursor or a large ligand, or was on Mo or a compound.", "In all 26 whole reactions that were checked against tabulated enthalpies (of metal halides, carbonyls and RuO₄), all four methods put the way from the gaseous precursor to the film too far uphill, by a mean 1.6 to 1.9 eV a molecule (47% to 57% of the mean size). Their spread doesn't show this error, and how it's shared among the steps is unknown.", "That check is of clean faces. Among spectators only two values were checked, water's binding among O on Ru and CO's barrier to burning among O on Rh (with 0.44 of a layer, against the measured 0.5), and the mean absolute error was 0.18 eV (20% of the mean size) in rev-vdW-DF2, 0.33 (37%) in r²SCAN+rVV10, 0.18 (21%) in optB88-vdW and 0.27 (30%) in RPBE. These are too few for a pass.", "A lower arrangement may exist. A fragment that is no step's reactant has seldom had such a start.", "Of 161 random states and tops on covered faces, a search twice as long from another seed found one lower by over 0.1 eV for 29 (18%), by 1.12 eV at most, and only a higher one for 25. It found one for 1 of the 2 that had none.", "In 14 random cases with no spin in the narrower cells, VASP's r²SCAN+rVV10 gave the saddles' heights over their two ends within 0.008 eV of this program's on average (1.0% of their mean size), and 0.04 eV at worst."], "search": "The learned potential PET-MAD relaxed 112 starts, and then 64 changes to the lowest. The starts brought the free molecule down onto the layer or into a hole in it, or took its poses from the clean face, so a lower form may lie behind a barrier. Some were set aside, as one of the slab's atoms left its site (5 starts); it broke up (2 starts); it bonded to a spectator (1 start). Another learned potential relaxed the lowest again. DFT relaxed 5 of the proposed structures.", "reaction": "MoF6(g) → MoF6*", "its_energy_eV": {"covered": {"rev-vdW-DF2": -0.91, "r²SCAN+rVV10": -1.38, "optB88-vdW": -1.25, "RPBE": -0.07, "range": "1.31 eV, 145% of their mean size (0.47 eV without RPBE)", "signs": "agree"}, "clean": {"rev-vdW-DF2": -2.46, "r²SCAN+rVV10": -3.16, "optB88-vdW": -2.69, "RPBE": -1.92}}, "rise_from_the_clean_face_eV": {"rev-vdW-DF2": 1.55, "r²SCAN+rVV10": 1.78, "optB88-vdW": 1.44, "RPBE": 1.85, "range": "0.41 eV, 25% of their mean size (0.34 eV without RPBE)", "signs": "agree"}, "in_rev-vdW-DF2": {"bonded": "F to 1 Si (×2)", "bonded_on_the_clean_face": "F to 1 Si (×2)", "bonds_to_the_slab_Å": {"F5–Si(s)": [1.71], "F7–Si(s)": [1.81]}, "own_bonds_Å": {"Mo1–F2": 1.84, "Mo1–F3": 1.85, "Mo1–F4": 1.84, "Mo1–F5": 2.26, "Mo1–F6": 1.85, "Mo1–F7": 2.16}, "bader_charge_e": -1.23, "bader_charges_e": {"Mo1": 2.63, "F2": -0.54, "F3": -0.57, "F4": -0.53, "F5": -0.84, "F6": -0.54, "F7": -0.83}, "work_function_eV": {"the_layer_alone": 6.12, "with_it": 6.36}, "moment_of_the_cell_μB": 1.34, "to_the_nearest_spectators_Å": ["F2–F(l) 2.96", "F3–F(l) 3.46", "F2–F(l) 3.57"], "structure_Å": "Mo1 0.00 0.00 2.55; F2 -1.82 -0.25 2.55; F3 1.55 0.55 1.70; F4 0.59 -1.39 3.60; F5 -0.69 1.59 1.11; F6 0.07 1.22 3.95; F7 -0.13 -1.32 0.85; Si(s) -0.55 1.56 -0.60; Si(s) 0.16 -1.10 -0.92; F(l) -3.15 -1.09 0.03; F(l) 4.98 0.98 1.55; F(l) -4.16 -2.75 1.56"}, "doubts": ["Some of these results are doubtful; see the notes after them."], "notes_on_the_results": {"doubts": ["MoF6*, with the layer, moves an atom of the slab by about 1.21 Å, so it doesn't simply lie on the face as that was cut.", "In MoF6* on the clean face one Mo–F bond is 2.40 Å, against another's 1.86, so that ligand has nearly left."]}, "run_times": ["a search for a fragment's layers with the learned potential PET-MAD (113 atoms): 2,383 s on 16 vCPUs (AMD EPYC).", "anneals by molecular dynamics, and relaxations with a learned potential, and not DFT (93 atoms): 104 s on one shared H100.", "relaxations with a learned potential, and not DFT, 2 runs (93 to 100 atoms): 1 to 2 s each on one shared H100.", "rev-vdW-DF2 relaxation of a slab in our DFT code, 10 runs (93 to 100 atoms): 47 to 308 s each on 16 vCPUs (AMD EPYC, Intel Xeon).", "rev-vdW-DF2 single point on a slab in our DFT code, with a search for lower electronic states, 4 runs (93 to 100 atoms): 104 to 819 s each on 16 vCPUs (AMD EPYC, Intel Xeon).", "a search for a fragment's poses with the learned potential PET-MAD (91 atoms): 348 s on 16 vCPUs (AMD EPYC).", "a search for a fragment's poses among spectators with the learned potential PET-MAD (100 atoms): 980 s on 16 vCPUs (AMD EPYC).", "r²SCAN+rVV10 single point on a slab in our DFT code, with a search for lower electronic states, 2 runs (93 to 100 atoms): 100 to 1,327 s each on 16 vCPUs (AMD EPYC, Intel Xeon).", "optB88-vdW single point on a slab in our DFT code, with a search for lower electronic states, 2 runs (93 to 100 atoms): 121 to 273 s each on 16 vCPUs (AMD EPYC, Intel Xeon).", "RPBE single point on a slab in our DFT code, with a search for lower electronic states, 2 runs (93 to 100 atoms): 43 to 610 s each on 16 vCPUs (AMD EPYC, Intel Xeon).", "rev-vdW-DF2 force constants of an adsorbate by finite differences in our DFT code, 2 runs (100 atoms): 359 to 708 s each on 16 vCPUs (AMD EPYC)."]}